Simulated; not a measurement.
{"formula": "Cu3Sn", "space_group": "Cmcm", "property": "a calculation that gave no result", "of": {"calculation": "the vibrations' shifts with pressure"}, "method": {"name": "the vibrations' shifts with pressure, for the crystal as relaxed in r²SCAN", "program": "dft"}, "notes": ["The remaining notes are on the crystal's structure and ground state.", "r²SCAN puts grey tin, the reference for Sn, about 0.1 eV per atom too far below white tin, the metal (against the real difference in Mehl et al., arXiv:2010.07168). So a metal's formation energy can be about 0.1 eV too high for each Sn atom, as our fit to measured intermetallics also finds, with a wide scatter. That changes its energy above the hull only where elemental Sn is a competing phase."], "structure": {"cell": {"a": 5.481, "b": 47.903, "c": 4.274}, "sites": [["Cu", "4c", 0, 0.0302, 0.25], ["Cu", "4c", 0, 0.1293, 0.25], ["Cu", "4c", 0, 0.2295, 0.25], ["Cu", "4c", 0, 0.3299, 0.25], ["Cu", "4c", 0, 0.4305, 0.25], ["Cu", "8g", 0.2367, 0.9843, 0.25], ["Cu", "8g", 0.2439, 0.5843, 0.25], ["Cu", "8g", 0.2459, 0.6845, 0.25], ["Cu", "8g", 0.2465, 0.7845, 0.25], ["Cu", "8g", 0.2485, 0.8845, 0.25], ["Sn", "4c", 0, 0.534, 0.25], ["Sn", "4c", 0, 0.6344, 0.25], ["Sn", "4c", 0, 0.7344, 0.25], ["Sn", "4c", 0, 0.8343, 0.25], ["Sn", "4c", 0, 0.9336, 0.25]], "relaxed_in": "r²SCAN", "starting_structure": "a measured one from the Crystallography Open Database"}, "ground_state": {"method": "r²SCAN", "program": "dft", "energy_above_hull_meV_per_atom": 31, "magnetic_order": "none"}, "notes_on_the_results": {"notes": ["It was stopped before it finished."]}, "run_times": {"this_calculation": ["r²SCAN relaxation in a fixed cell, 8 runs (40 atoms, 196 k-points): from 3.5 min (2 steps) to 10 min (5 steps) on 16 vCPUs (AMD EPYC), summing to 49 min.", "r²SCAN DFPT Γ-point phonons with their ground state, unfinished (40 atoms, 196 k-points): 5.0 h on 32 vCPUs (AMD EPYC).", "Together these used 173 vCPU-hours."]}}